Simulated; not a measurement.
{"property": "core-level binding energies and their shifts (XPS)", "surface": "bare Pd(111)", "species": "Hacac (acetylacetone (enol)), adsorbed whole. 3 of its C are each bonded to 1 Pd of the surface; 1 of its O is bonded to 1 Pd of the surface.", "structure_from": "r²SCAN+rVV10 in our DFT code relaxed it, after a search with a learned potential. It's the lowest structure found in which the adsorbate stays whole, and its reactions, which may lead lower, weren't searched for. In that functional it lies at -1.63 eV from the clean slab and the free adsorbate.", "series": ["Core levels after adsorption of Hacac on the close-packed faces of bare metals, changing the metal"], "slab": "The slab was cut from the bulk crystal, with 4 atomic layers. The lowest 2 are held at the bulk's places. Here its cell has 64 Pd, 5 C, 2 O and 8 H in all, on 1.05 nm², which makes 0.95 of the added species per nm².", "definition": "A binding energy is the energy that takes one electron out of that atom's core shell, with the other electrons relaxed and the nuclei held, as in the main line of an X-ray photoelectron spectrum (XPS). It counts from the Fermi level. For a shift from a gas, the clean face's work function is added. A shift is this line less the other, so that a positive one is a higher binding energy. Its initial-state part is the change in the depth of the shell's Kohn–Sham level without a hole, and its final-state part is the rest, which is negative where the hole is better screened. Satellites, multiplets and vibrations are left out.", "method": "Plane-wave PAW DFT in VASP 6.6.1, in r²SCAN, RPBE and PBEsol, all on that one structure, with a cutoff of 450 eV, real-space projectors, Gaussian smearing of 0.15 eV, a shifted 3×3 mesh, and the Coulomb kernel cut off across the vacuum. The PAW files are Pd, C, O and H. Each energy is the difference of two self-consistent total energies, with and without the hole (ΔSCF). The hole is spherical and has no spin, and the rest of the core is frozen. The runs have no spin. The electron goes to the Fermi level. Our own classical correction, for a charge and its mirror image with the calculated dipole, takes out the repulsion of the hole's periodic images. Charges are Bader's, from critic2, and count the hole's own. They're only a rough guide to a shift, since a hole makes its atom's basin swell, and the border between two atoms of one element moves easily. So a species' gain of Bader electrons overstates what the hole draws from the slab, most of all where its atom is bonded to the surface. A bond here is a distance within about 0.4 Å of the sum of two covalent radii.", "scale": "The calculation gives only differences, so each functional is made to match one measured line of each element, which no shift depends on: O 1s at 539.9 eV in H2O gas (as given by Ozaki et al., 2016); C 1s at 290.84 eV in CH4 gas (as given by Wang and Chong, 2025); Pd 3d5/2 at 335.08 eV from the Fermi level in palladium (as given by NIST Technical Note 1289).", "known_errors": "Our lab check was on faces of metals, clean and with atoms or small molecules. r²SCAN missed 19 measured shifts of the substrate's own top atoms by 0.07 eV on average, or 20% of their mean size (RPBE by 0.06 eV and PBEsol by 0.06 eV), and by 0.1 at most, and had the right sign in 15 of the 15 of 0.2 eV or more. It missed 34 binding energies by 0.20 eV on average, or 0.05% (RPBE by 0.26 eV and PBEsol by 0.27 eV), and by 0.7 at most. In a change of those from one species or surface to another it missed by 0.29 eV, or 23% of the changes' mean size. That met our own marks. It had no case like this one, with such a species on this sort of substrate, so these values' errors may be larger. On the molecules by which we chose the PAW files, r²SCAN's shifts differed on average from those of all-electron PySCF, whose whole core relaxes, by 0.03 eV for O (2%; 8 molecules; 0.05 eV in the final-state part alone), 0.05 eV for C (1%; 10 molecules; 0.03 eV in the final-state part alone) and 0.12 eV for Pd (in a shift of only 0.0; 2 molecules; 0.01 eV in the final-state part alone). In tests on Al, Cu or Ru, a line moved by 0.02 eV on average and 0.07 at most with the holes twice as far apart, at the same coverage (6 holes, in PBEsol); by 0.01 eV on average and 0.02 at most with a finer k-mesh (6 holes, in PBEsol); by 0.04 eV on average and 0.14 at most with a cutoff of 600 eV and exact projectors (6 holes, in r²SCAN). At the top of a tall species the holes' distance moved one by 0.11 eV. No thicker slab of a metal was tested. No shift of a surface species from a free molecule was checked against measurements, and such a one also has the error of the face's vacuum level. The lines are for this coverage, and include the field of the species in the other cells. In three PBEsol tests outside metals, a quarter of the coverage moved a line by 0.14 to 0.37 eV, or 14 to 27% of the species' change to the vacuum level. A line also depends on its structure: bonds 0.02 Å shorter moved one molecule's Hf 4f by 0.22 eV.", "substrate": {"about": "Its own lines are of a hole in a supercell of 64 atoms of the bulk crystal, at the slab's calculated lattice. The scales' crystals have lattices of their own, so even a pure metal's line can differ a little from the one that sets its scale.", "binding_energy_eV": {"Pd 3d5/2": {"r²SCAN": 335.09, "RPBE": 335.09, "PBEsol": 335.09}}, "clean_face's_work_function_eV": {"r²SCAN": 5.28, "RPBE": 5.08, "PBEsol": 5.4}, "work_function_with_the_species_in_r²SCAN_eV": 4.49}, "lines": [{"line": "O 1s", "atom": "O1", "which_is": "O in Hacac, bonded to C, and to Pd of the surface", "atoms_like_it_with_itself": 1, "bond_lengths_ang": {"C": [1.32], "surface Pd": [2.16]}, "hydrogen_bonds": ["accepted from O, 1.66 Å from the H"], "height_over_the_clean_face's_outermost_heavy_atom_ang": 2.1, "binding_energy_eV": {"r²SCAN": 530.29, "RPBE": 530.28, "PBEsol": 530.42}, "shifts": [{"from": "free Hacac's O bonded to C", "eV": {"r²SCAN": -1.65, "RPBE": -1.77, "PBEsol": -1.51}, "initial-state_part_in_r²SCAN_eV": 1.51, "final-state_part_in_r²SCAN_eV": -3.16}], "in_r²SCAN": {"bader_charge_without_and_with_the_hole_e": [-1.12, -0.74], "species'_gain_of_bader_electrons_with_the_hole": 0.71, "correction_for_the_hole's_images_already_included_eV": -0.01}}, {"line": "C 1s", "atom": "C2", "which_is": "C in Hacac, bonded to H and 2 C, and to Pd of the surface", "atoms_like_it_with_itself": 1, "bond_lengths_ang": {"H": [1.09], "C": [1.43, 1.46], "surface Pd": [2.23]}, "height_over_the_clean_face's_outermost_heavy_atom_ang": 2.1, "binding_energy_eV": {"r²SCAN": 284.13, "RPBE": 284.14, "PBEsol": 284.22}, "shifts": [{"from": "free Hacac's C bonded to H and 2 C", "eV": {"r²SCAN": -0.73, "RPBE": -0.84, "PBEsol": -0.63}, "initial-state_part_in_r²SCAN_eV": 2.3, "final-state_part_in_r²SCAN_eV": -3.03}], "in_r²SCAN": {"bader_charge_without_and_with_the_hole_e": [-0.09, -1.17], "species'_gain_of_bader_electrons_with_the_hole": 0.78, "correction_for_the_hole's_images_already_included_eV": -0.01}}, {"line": "C 1s", "atom": "C3", "which_is": "C in Hacac, bonded to O and 2 C, and to Pd of the surface", "atoms_like_it_with_itself": 1, "bond_lengths_ang": {"O": [1.32], "C": [1.46, 1.51], "surface Pd": [2.19]}, "height_over_the_clean_face's_outermost_heavy_atom_ang": 2.1, "binding_energy_eV": {"r²SCAN": 285.52, "RPBE": 285.46, "PBEsol": 285.6}, "shifts": [{"from": "free Hacac's C bonded to O and 2 C (the one at 292.87 eV in r²SCAN, 1.25, 1.43 and 1.50 Å from its heavy neighbours)", "eV": {"r²SCAN": -2.07, "RPBE": -2.08, "PBEsol": -1.85}, "initial-state_part_in_r²SCAN_eV": 1.24, "final-state_part_in_r²SCAN_eV": -3.31}], "in_r²SCAN": {"bader_charge_without_and_with_the_hole_e": [0.7, -0.43], "species'_gain_of_bader_electrons_with_the_hole": 0.92, "correction_for_the_hole's_images_already_included_eV": 0.0}}, {"line": "C 1s", "atom": "C4", "which_is": "C in Hacac, bonded to O and 2 C, and to Pd of the surface", "atoms_like_it_with_itself": 1, "bond_lengths_ang": {"O": [1.34], "C": [1.43, 1.49], "surface Pd": [2.23]}, "height_over_the_clean_face's_outermost_heavy_atom_ang": 2.3, "binding_energy_eV": {"r²SCAN": 285.82, "RPBE": 285.75, "PBEsol": 285.88}, "shifts": [{"from": "free Hacac's C bonded to O and 2 C (the one at 292.87 eV in r²SCAN, 1.31, 1.38 and 1.49 Å from its heavy neighbours)", "eV": {"r²SCAN": -1.77, "RPBE": -1.82, "PBEsol": -1.59}, "initial-state_part_in_r²SCAN_eV": 1.46, "final-state_part_in_r²SCAN_eV": -3.23}], "in_r²SCAN": {"bader_charge_without_and_with_the_hole_e": [0.56, -0.54], "species'_gain_of_bader_electrons_with_the_hole": 0.9, "correction_for_the_hole's_images_already_included_eV": 0.0}}, {"line": "O 1s", "atom": "O5", "which_is": "O in Hacac, bonded to H and C", "atoms_like_it_with_itself": 1, "bond_lengths_ang": {"H": [1.0], "C": [1.34]}, "hydrogen_bonds": ["donated to O, 1.66 Å from the H"], "height_over_the_clean_face's_outermost_heavy_atom_ang": 2.6, "binding_energy_eV": {"r²SCAN": 532.17, "RPBE": 532.12, "PBEsol": 532.13}, "shifts": [{"from": "free Hacac's O bonded to H and C", "eV": {"r²SCAN": -1.24, "RPBE": -1.37, "PBEsol": -1.19}, "initial-state_part_in_r²SCAN_eV": 1.39, "final-state_part_in_r²SCAN_eV": -2.63}], "in_r²SCAN": {"bader_charge_without_and_with_the_hole_e": [-1.21, -0.78], "species'_gain_of_bader_electrons_with_the_hole": 0.67, "correction_for_the_hole's_images_already_included_eV": -0.02}}, {"line": "C 1s", "atom": "C6", "which_is": "C in Hacac, bonded to 3 H and C", "atoms_like_it_with_itself": 2, "bond_lengths_ang": {"H": [1.09, 1.09, 1.1], "C": [1.51]}, "height_over_the_clean_face's_outermost_heavy_atom_ang": 2.9, "binding_energy_eV": {"r²SCAN": 284.31, "RPBE": 284.31, "PBEsol": 284.22}, "shifts": [{"from": "free Hacac's C bonded to 3 H and C (the one at 290.88 eV in r²SCAN, 1.50 Å from its heavy neighbour)", "eV": {"r²SCAN": -1.29, "RPBE": -1.41, "PBEsol": -1.27}, "initial-state_part_in_r²SCAN_eV": 1.03, "final-state_part_in_r²SCAN_eV": -2.32}], "in_r²SCAN": {"bader_charge_without_and_with_the_hole_e": [-0.02, -1.12], "species'_gain_of_bader_electrons_with_the_hole": 0.56, "range_of_the_like_atoms'_initial-state_shifts_from_this_one_eV": [0.0, 0.19], "correction_for_the_hole's_images_already_included_eV": -0.06}}, {"line": "Pd 3d5/2", "atom": "Pd7", "which_is": "surface Pd bonded to 9 Pd, and to 2 C of the species", "atoms_like_it_with_itself": 1, "bond_lengths_ang": {"Pd": "2.74 to 2.87", "species C": [2.23, 2.23]}, "height_over_the_clean_face's_outermost_heavy_atom_ang": 0.1, "binding_energy_eV": {"r²SCAN": 335.78, "RPBE": 335.71, "PBEsol": 335.68}, "shifts": [{"from": "the substrate's own line", "eV": {"r²SCAN": 0.69, "RPBE": 0.62, "PBEsol": 0.59}, "initial-state_part_in_r²SCAN_eV": 0.35, "final-state_part_in_r²SCAN_eV": 0.34}], "in_r²SCAN": {"bader_charge_without_and_with_the_hole_e": [0.06, 0.23], "correction_for_the_hole's_images_already_included_eV": 0.0}}, {"line": "Pd 3d5/2", "atom": "Pd8", "which_is": "surface Pd bonded to 9 Pd, and to O of the species", "atoms_like_it_with_itself": 1, "bond_lengths_ang": {"Pd": "2.71 to 2.85", "species O": [2.16]}, "height_over_the_clean_face's_outermost_heavy_atom_ang": 0.0, "binding_energy_eV": {"r²SCAN": 335.11, "RPBE": 335.08, "PBEsol": 335.08}, "shifts": [{"from": "the substrate's own line", "eV": {"r²SCAN": 0.03, "RPBE": -0.01, "PBEsol": 0.0}, "initial-state_part_in_r²SCAN_eV": -0.01, "final-state_part_in_r²SCAN_eV": 0.04}], "in_r²SCAN": {"bader_charge_without_and_with_the_hole_e": [0.14, 0.28], "correction_for_the_hole's_images_already_included_eV": 0.0}}, {"line": "Pd 3d5/2", "atom": "Pd9", "which_is": "surface Pd bonded to 9 Pd, and to C of the species", "atoms_like_it_with_itself": 1, "bond_lengths_ang": {"Pd": "2.75 to 2.84", "species C": [2.19]}, "height_over_the_clean_face's_outermost_heavy_atom_ang": 0.1, "binding_energy_eV": {"r²SCAN": 335.49, "RPBE": 335.42, "PBEsol": 335.39}, "shifts": [{"from": "the substrate's own line", "eV": {"r²SCAN": 0.4, "RPBE": 0.34, "PBEsol": 0.31}, "initial-state_part_in_r²SCAN_eV": -0.08, "final-state_part_in_r²SCAN_eV": 0.48}], "in_r²SCAN": {"bader_charge_without_and_with_the_hole_e": [0.05, 0.24], "correction_for_the_hole's_images_already_included_eV": 0.0}}], "agreement_of_the_functionals": {"shifts_whose_sign_they_agree_on": 8, "shifts_whose_sign_they_disagree_on": 0, "other_shifts_within_0.1_eV_of_zero_in_one_or_more": 1, "their_mean_span": "0.17 eV, or 15% of the shifts' mean size"}, "clean_face's_top_atoms'_binding_energies_in_r²SCAN_eV": ["Pd bonded to 9 Pd, 0.0 Å deep: 334.83", "Pd bonded to 12 Pd, 2.2 Å deep: 335.02"], "structure": {"about": "In Å, with z along the outward normal. The atoms with lines are numbered, and the rest of the species and the slab's nearest atoms follow.", "cell_ang": [[11.004, 0.0, 0.0], [-5.502, 9.529, 0.0], [0.0, 0.0, 21.0]], "atoms": ["O1 0.00 0.00 0.00", "C2 -1.42 1.91 0.04", "C3 -1.23 0.46 0.06", "C4 -0.33 2.81 0.27", "O5 0.91 2.35 0.52", "C6 -2.22 -0.39 0.83", "Pd7 -0.71 2.69 -1.93", "Pd8 0.70 0.22 -2.04", "Pd9 -2.05 0.26 -1.96", "C -0.55 4.19 0.79", "H -1.96 -0.34 1.89", "H -2.15 -1.43 0.51", "H -3.25 -0.04 0.70", "H -2.41 2.29 0.26", "H 0.24 4.86 0.41", "H -1.52 4.59 0.49", "H -0.47 4.17 1.88", "H 0.87 1.36 0.35", "Pd 0.68 5.06 -2.07", "Pd -3.50 2.66 -2.07", "Pd -2.10 5.05 -2.07", "Pd 2.00 1.04 -4.27", "Pd 2.06 -2.14 -2.07", "Pd 3.45 0.26 -2.05", "Pd 0.64 -1.33 -4.32", "Pd -3.46 -2.12 -2.07", "Pd -0.71 -2.17 -2.07", "Pd 2.07 2.66 -2.03", "Pd -4.83 0.26 -2.05", "Pd 0.62 3.42 -4.26", "Pd -0.73 1.06 -4.29", "Pd -2.10 -1.31 -4.30", "Pd -3.47 1.04 -4.29", "Pd -2.11 3.43 -4.30"]}, "run_times": ["the ground state of a slab in VASP, in PBEsol and then RPBE and then r²SCAN (79 atoms): 1,824 s on 16 vCPUs (Intel Xeon).", "a core hole of a slab in VASP, in PBEsol and then RPBE and then r²SCAN, 9 runs (79 atoms): 1,251 to 2,157 s each on 16 vCPUs (AMD EPYC, Intel Xeon)."]}